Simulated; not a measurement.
{"formula": "LuAg2ScO4", "space_group": "P-3m1", "property": "refractive index and optical absorption", "method": {"name": "r²SCAN by independent particles, moved to HSE06's gap, without excitons, local fields, phonons or spin–orbit coupling", "program": "dft", "known_error": "In our tests on 54 crystals with direct gaps over 1.2 eV, it missed the refractive index measured below the gap by 3% on average, while Abbe numbers were about a quarter too high, and absorption near the edge was often only half the measured."}, "notes": ["r²SCAN puts lutetium's filled 4f level too high, so it may form the valence top here or mix into it, where a real crystal's doesn't.", "The onsets share the error of HSE06's gap. In our tests on 80 compounds of Cu or Ag, HSE06 missed the measured gap by 0.35 eV on average, and was usually too narrow.", "The remaining notes are on the crystal's structure and ground state.", "r²SCAN puts Cu's and Ag's filled d levels too high, so such a compound's gap is typically 0.8 to 1.5 eV too narrow, and can close."], "values": {"refractive_index_at_long_wavelengths": 2.14, "electronic_permittivity": 4.6, "refractive_index_at_589_nm": 2.22, "refractive_index_at_589_nm_by_polarisation": {"across c": 2.25, "along c": 2.15}, "birefringence_at_long_wavelengths": 0.077, "birefringence_at_589_nm": 0.096, "abbe_number": 22, "onset_of_direct_absorption_at_1_per_μm_eV": 4.65, "onset_above_band_gap_eV": 1.11, "onset_of_direct_absorption_at_10_per_μm_eV": 4.71, "direct_absorption_at_589_nm_per_μm": 0, "efficiency_of_an_ideal_solar_cell_0.5_μm_thick_by_direct_absorption_percent": 0.0}, "structure": {"cell": {"a": 3.302, "c": 12.443}, "sites": [["Ag", "2d", "1/3", "2/3", 0.2545], ["Lu", "1a", 0, 0, 0], ["Sc", "1b", 0, 0, 0.5], ["O", "2d", "1/3", "2/3", 0.0879], ["O", "2d", "1/3", "2/3", 0.4209]], "relaxed_in": "r²SCAN", "starting_structure": "a calculated one from the Open Quantum Materials Database"}, "ground_state": {"method": "r²SCAN", "program": "dft", "energy_above_hull_meV_per_atom": 18, "magnetic_order": "none"}, "notes_on_the_results": {"notes": ["Every transition is moved up by 1.28 eV, which makes the least direct gap 4.09 eV, as in HSE06. The band gap in HSE06 is 3.54 eV, and without phonons nothing is absorbed between the two.", "The transition across r²SCAN's least direct gap, at Γ, is weak: its Kane energy 2|p|²/m is 0.14 eV, as a mean over polarisations (0.22 across c and 0.00 along c). That is summed over the 2 transitions within about 0.03 eV of the lowest. The first transition at that point whose mean Kane energy is 1 eV or more lies 1.06 eV higher.", "Direct absorption that is under 1 per μm, but can still matter in a thick piece, begins at the least direct gap of 4.09 eV.", "Some polarisation reaches 1 per μm at 4.64 eV, and at 4.90 eV all of them do, a spread of 0.26 eV. By axis, it is first reached at 4.64 eV across c and 4.90 eV along c.", "Up to 11 eV, the mean ε₂, smoothed by 0.1 eV, has peaks of 9.3 at 5.4 eV and 3.7 at 9.2 eV."]}, "run_times": {"this_property": ["HSE06 single point with band energies (8 atoms, 98 k-points, bands at 4 k-points): 25 s on 16 vCPUs (Intel Xeon).", "r²SCAN single point with independent-particle optics (8 atoms, 225 k-points, 85 bands, k·p interpolation between the k-points): 46 s on 4 vCPUs (Intel Xeon).", "r²SCAN single point with independent-particle optics (8 atoms, 225 k-points, 1 k-point for the optics, 24 empty bands): 16 s on 4 vCPUs (Intel Xeon).", "Together these used 11 vCPU-minutes."]}}